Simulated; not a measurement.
{"formula": "LuCoGa5", "space_group": "P4/mmm", "property": "orbital make-up of the electronic states", "method": {"name": "r²SCAN, with Löwdin's projections of the states", "program": "our DFT code", "known_error": "In our tests on 61 crystals, our DFT code and VASP agreed within 0.05 eV on a centre and 1 point on a share nine times in ten, but another choice of orbitals often changes a share by 10 to 60% of itself, and typically moves a centre by 0.1 eV, or by 0.3 for an early metal's d and 0.7 for a metal's p."}, "notes": ["Our DFT code projects the states on free atoms' orbitals, made orthogonal by Löwdin's method, and our own script averages over energy, so counts and shares are approximate.", "A shell's centre is the mean energy of the middle 80% of its filled states, over all its element's atoms, and its marks are the means around their 10% and 90% points. Its count includes its share of the bonds, so a formally empty shell has one too.", "Energies are from the Fermi level, and states are counted down to −12 eV, or −17 for Lu 5d, Ga 4s and Ga 4p. A shell may have gaps between its marks, so its centre is a mean and needn't be a level. Weight in a distant band can pull a mark far out, and the centre too.", "Densities of states are of both spins, and are converged to about 5%, except beside narrow peaks and in dips. Those at the Fermi level are averaged over about 0.1 eV, so beside a steep edge they take in its tail.", "The rest of the states lies in shells that aren't named, such as most elements' outer s, or in no orbital, as between the atoms. Most metals' empty p shells aren't projected on, so their neighbours' counts and shares take in part of that weight.", "The d shell of Lu is wide enough to take in part of the neighbours' states, so its weight in the filled states and at the Fermi level can be too high.", "r²SCAN puts Lu's filled 4f levels too high, so their centre is too shallow.", "These states are calculated without spin–orbit coupling, which would split Lu 4f."], "values": {"filled_shells": {"Lu 5d": {"electrons_per_atom": 2.7, "centre_eV": -3.27, "lower_mark_eV": -7.7, "upper_mark_eV": -0.8}, "Lu 4f": {"electrons_per_atom": 14.0, "centre_eV": -4.95, "lower_mark_eV": -5.0, "upper_mark_eV": -4.9}, "Co 3d": {"electrons_per_atom": 8.0, "centre_eV": -1.88, "lower_mark_eV": -3.5, "upper_mark_eV": -0.8}, "Ga 4s": {"electrons_per_atom": 1.0, "centre_eV": -6.79, "lower_mark_eV": -10.1, "upper_mark_eV": -3.0}, "Ga 4p": {"electrons_per_atom": 2.0, "centre_eV": -3.93, "lower_mark_eV": -8.7, "upper_mark_eV": -1.0}}, "states_at_the_fermi_level_per_eV_per_atom": 0.25, "mean_states_per_eV_per_atom_in_ranges_from_the_fermi_level": {"−1.5 to 0 eV": 0.54, "−0.3 to 0 eV": 0.27, "0 to 0.3 eV": 0.25, "0 to 1.5 eV": 0.36}, "shares_at_the_fermi_level_percent": {"Ga 4p": 44, "Co 3d": 29, "Lu 5d": 16, "Ga 4s": 8, "the rest": 3}, "states_at_the_fermi_level_per_eV_per_atom_of_its_element": {"Lu 5d": 0.28, "Lu 4f": 0.004, "Co 3d": 0.51, "Ga 4s": 0.029, "Ga 4p": 0.16}}, "structure": {"cell": {"a": 4.143, "c": 6.67}, "sites": [["Lu", "1a", 0, 0, 0], ["Co", "1b", 0, 0, 0.5], ["Ga", "1c", 0.5, 0.5, 0], ["Ga", "4i", 0, 0.5, 0.3085]], "relaxed_in": "r²SCAN", "starting_structure": "a calculated one from the Materials Project"}, "ground_state": {"method": "r²SCAN", "program": "our DFT code", "energy_above_hull_meV_per_atom": 0, "magnetic_order": "none"}, "notes_on_the_results": {"notes": ["Within 1.5 eV of the Fermi level the density of states, per eV and atom and averaged over about 0.1 eV, is highest (1.26) at −1.40 eV. It stays above half of that from −1.73 to −1.18 eV, which reaches beyond those 1.5 eV. Within 1.5 eV of the Fermi level it is lowest (0.25) at +0.20 eV."]}, "run_times": {"this_property": ["Our DFT code, r²SCAN single point with density of states (7 atoms, 486 k-points, 2,560-point k-mesh for the density of states): 78 s on 4 vCPUs (AMD EPYC)."]}}